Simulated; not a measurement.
{"material": "amorphous Si₀.₇Al₀.₃O₁.₈₅ on GaAs", "family": "amorphous insulators on silicon, germanium and other cubic channels", "design": {"channel": "GaAs", "host": "Si", "guest": "Al", "share": 0.3, "nitrogen": 0}, "what": "one cell of amorphous Si₀.₇Al₀.₃O₁.₈₅", "formula": "Al12O74Si28", "method": "Quenched from the melt with the learned potential PET-MAD, which also gave the vibrations, and relaxed with its cell in r²SCAN (our DFT code). The gap with vibrations is from one snapshot, so its difference from the gap at rest is noisy. A gap is at Γ. It passes over one filled level for every 20 anions, and up to as many empty ones that are spread over fewer than ten atoms. The optical permittivity is from r²SCAN in VASP.", "check_against_measurements": {"summary": "This method failed its check, against internal photoemission from one group on 12 channels and photoemission from seven groups on silicon. Between channels, a change in the insulator's conduction edge over the channel's valence edge was 0.68 eV off (root mean square), where 0.5 was allowed and predicting no change gives 0.70. A change of insulator was 0.69 eV off for electrons, against 0.64, and 0.87 for holes, against 0.92. Without silica, both were about twice as far off as predicting no change. Against internal photoemission, the conduction edges of insulators other than silica lay 0.5 eV too low on silicon, on average, and 0.5 eV too high on germanium. Barriers for holes were 0.7 eV too high on average, and Al₂O₃'s and HfO₂'s on silicon 0.9 to 2.3 eV too high. Nine of the alloy channels weren't compared, SiGe among them. The channel's gap, which the barrier for electrons subtracts, is unchecked, as are the density, the permittivity and the bonds.", "properties": {}}, "caveats": ["By our own rule, a cell is partly crystallised if its cations' strongest Bragg peak is over half a perfect crystal's. Glassy ones have 0.15 to 0.4 of it, and some lie between.", "The hybrid's gaps of these glasses can miss those of real films by about 2 eV either way. Silica's is 9.9 eV against a measured 8.9 (Afanas'ev and Stesmans, 2000)."], "quench_ps": 14.1, "partly_crystallised": false, "density_g_cm3": 2.231, "optical_permittivity_zz": 2.177, "gap_ev": {"r2scan": 5.286, "hse06": 6.396, "dielectric_dependent_pbe0": 9.326, "dielectric_dependent_pbe0_with_vibrations": 8.887}, "cations": {"Al": {"anions_around": 4.0, "median_bond_angstrom": 1.747}, "Si": {"anions_around": 4.0, "median_bond_angstrom": 1.618}}, "largest_force_left_ev_angstrom": 0.037, "structure_from_learned_potential": {"lattice_angstrom": [[11.958, 0.0, 0.0], [0.0, 11.958, 0.0], [0.0, 0.0, 11.958]], "sites_fractional": [["O", 0.9419, 0.7228, 0.2503], ["Al", 0.997, 0.0102, 0.9525], ["O", 0.4081, 0.1508, 0.9347], ["O", 0.7396, 0.1033, 0.128], ["Si", 0.7072, 0.3162, 0.9662], ["O", 0.8457, 0.8482, 0.4087], ["Si", 0.5741, 0.9371, 0.8102], ["O", 0.4927, 0.7778, 0.1434], ["Si", 0.3298, 0.4714, 0.0458], ["O", 0.7057, 0.3622, 0.8366], ["O", 0.823, 0.7202, 0.904], ["Si", 0.6864, 0.5035, 0.3524], ["O", 0.1999, 0.1261, 0.6375], ["Si", 0.3574, 0.9902, 0.4082], ["O", 0.8536, 0.0746, 0.6688], ["O", 0.4596, 0.0047, 0.4909], ["Si", 0.7361, 0.6966, 0.0019], ["Si", 0.2069, 0.0308, 0.0883], ["O", 0.2798, 0.9968, 0.8321], ["Si", 0.166, 0.6656, 0.633], ["O", 0.5192, 0.283, 0.4591], ["O", 0.9581, 0.1039, 0.057], ["O", 0.2451, 0.9469, 0.4679], ["O", 0.5915, 0.5162, 0.2496], ["O", 0.1507, 0.8002, 0.6047], ["Si", 0.5741, 0.9809, 0.561], ["O", 0.8968, 0.852, 0.7296], ["O", 0.8187, 0.5777, 0.6083], ["Si", 0.824, 0.8463, 0.8426], ["O", 0.5968, 0.0678, 0.8384], ["O", 0.6297, 0.6223, 0.7293], ["Si", 0.5513, 0.605, 0.8359], ["O", 0.3318, 0.346, 0.9983], ["O", 0.6248, 0.6208, 0.9608], ["O", 0.3978, 0.3509, 0.277], ["O", 0.1944, 0.2636, 0.255], ["O", 0.606, 0.4147, 0.6506], ["Al", 0.1863, 0.0957, 0.7805], ["Si", 0.1288, 0.8886, 0.5077], ["O", 0.5992, 0.2351, 0.9784], ["O", 0.214, 0.2215, 0.8491], ["Si", 0.2942, 0.2239, 0.9542], ["Si", 0.9325, 0.3188, 0.5148], ["O", 0.2255, 0.4339, 0.3916], ["Al", 0.4645, 0.2286, 0.342], ["Al", 0.7649, 0.1562, 0.6007], ["Si", 0.5282, 0.174, 0.8823], ["O", 0.0614, 0.8419, 0.4018], ["O", 0.92, 0.473, 0.2219], ["O", 0.6394, 0.0968, 0.5713], ["O", 0.69, 0.4102, 0.0576], ["Al", 0.6821, 0.5467, 0.6177], ["O", 0.6218, 0.5099, 0.4747], ["O", 0.6969, 0.8137, 0.0576], ["Si", 0.2037, 0.1416, 0.3099], ["Al", 0.5186, 0.4049, 0.5283], ["O", 0.3298, 0.9585, 0.0605], ["O", 0.7602, 0.6153, 0.1093], ["O", 0.878, 0.9327, 0.9287], ["Al", 0.4439, 0.4997, 0.249], ["Al", 0.303, 0.6663, 0.8671], ["O", 0.9462, 0.3109, 0.3808], ["Si", 0.9454, 0.5746, 0.5665], ["Si", 0.3368, 0.9102, 0.9138], ["O", 0.5376, 0.928, 0.6799], ["O", 0.3822, 0.5757, 0.3538], ["O", 0.5155, 0.2608, 0.7767], ["O", 0.3905, 0.4674, 0.5441], ["O", 0.2807, 0.5608, 0.9653], ["O", 0.5164, 0.4724, 0.8464], ["O", 0.0472, 0.0388, 0.8081], ["O", 0.1877, 0.0396, 0.2236], ["Si", 0.1015, 0.1272, 0.5497], ["Al", 0.6167, 0.5255, 0.0929], ["O", 0.276, 0.7949, 0.9273], ["O", 0.9601, 0.6568, 0.4592], ["O", 0.0415, 0.6151, 0.6521], ["O", 0.1191, 0.9634, 0.0187], ["O", 0.2626, 0.4664, 0.1693], ["Si", 0.9505, 0.7644, 0.3776], ["O", 0.6697, 0.8078, 0.281], ["Al", 0.8609, 0.6052, 0.2259], ["Al", 0.4221, 0.9045, 0.1639], ["O", 0.2336, 0.1582, 0.0564], ["Si", 0.3068, 0.5271, 0.4574], ["O", 0.5706, 0.966, 0.1609], ["Si", 0.8738, 0.3604, 0.2776], ["O", 0.7467, 0.3847, 0.3289], ["O", 0.6453, 0.8878, 0.4905], ["O", 0.7693, 0.6045, 0.3405], ["O", 0.4455, 0.6796, 0.8407], ["Si", 0.8519, 0.1741, 0.0904], ["O", 0.2373, 0.6469, 0.7412], ["O", 0.3371, 0.1274, 0.3602], ["Si", 0.2591, 0.3793, 0.2738], ["O", 0.8201, 0.2474, 0.9806], ["O", 0.4574, 0.5067, 0.0982], ["O", 0.1255, 0.1298, 0.4164], ["O", 0.8074, 0.2855, 0.5554], ["Si", 0.7215, 0.8881, 0.3789], ["O", 0.0144, 0.2256, 0.5718], ["O", 0.7126, 0.0142, 0.3251], ["Al", 0.9558, 0.9827, 0.7012], ["O", 0.8738, 0.2575, 0.1926], ["O", 0.6884, 0.868, 0.8268], ["Si", 0.6146, 0.8312, 0.1611], ["O", 0.2257, 0.6143, 0.5199], ["O", 0.9721, 0.4431, 0.5455], ["O", 0.0497, 0.9924, 0.5687], ["Si", 0.5836, 0.3765, 0.7794], ["O", 0.3812, 0.9213, 0.2982], ["O", 0.5548, 0.1594, 0.2543], ["Si", 0.6477, 0.0713, 0.2193], ["O", 0.4722, 0.9033, 0.8946]]}, "structure_after_r2scan": {"lattice_angstrom": [[11.863, -0.11, 0.15], [-0.11, 12.137, 0.066], [0.15, 0.066, 11.86]], "sites_fractional": [["O", 0.9484, 0.7245, 0.2466], ["Al", 0.9951, 0.0109, 0.9558], ["O", 0.4095, 0.1497, 0.9391], ["O", 0.7409, 0.1101, 0.127], ["Si", 0.7103, 0.3174, 0.9627], ["O", 0.8425, 0.842, 0.4052], ["Si", 0.5723, 0.9392, 0.8115], ["O", 0.486, 0.7812, 0.1438], ["Si", 0.3312, 0.4678, 0.044], ["O", 0.7058, 0.3662, 0.8333], ["O", 0.8222, 0.7237, 0.8994], ["Si", 0.6876, 0.5044, 0.3489], ["O", 0.2013, 0.1264, 0.6372], ["Si", 0.358, 0.9933, 0.4099], ["O", 0.8545, 0.0811, 0.6783], ["O", 0.46, 0.0071, 0.4922], ["Si", 0.7376, 0.6944, 0.0012], ["Si", 0.2035, 0.0293, 0.0911], ["O", 0.2787, 0.9948, 0.8343], ["Si", 0.1643, 0.6665, 0.6333], ["O", 0.5176, 0.2839, 0.4604], ["O", 0.9589, 0.1098, 0.0537], ["O", 0.2437, 0.9494, 0.4713], ["O", 0.593, 0.5139, 0.2467], ["O", 0.147, 0.7988, 0.6038], ["Si", 0.5737, 0.9802, 0.561], ["O", 0.8949, 0.8579, 0.7277], ["O", 0.8175, 0.5731, 0.6029], ["Si", 0.8214, 0.8498, 0.8429], ["O", 0.5961, 0.0691, 0.8346], ["O", 0.6298, 0.6215, 0.7269], ["Si", 0.5513, 0.6037, 0.8367], ["O", 0.3327, 0.3438, 0.9975], ["O", 0.6262, 0.6182, 0.9605], ["O", 0.399, 0.35, 0.2789], ["O", 0.1956, 0.2611, 0.2573], ["O", 0.6014, 0.4172, 0.6497], ["Al", 0.1895, 0.0945, 0.7816], ["Si", 0.125, 0.8904, 0.5105], ["O", 0.6038, 0.2322, 0.9765], ["O", 0.2192, 0.2181, 0.8484], ["Si", 0.2957, 0.2223, 0.9555], ["Si", 0.9356, 0.3197, 0.5141], ["O", 0.2232, 0.4314, 0.3948], ["Al", 0.4661, 0.2289, 0.343], ["Al", 0.7661, 0.1563, 0.6056], ["Si", 0.5303, 0.1736, 0.8821], ["O", 0.0587, 0.847, 0.4032], ["O", 0.9272, 0.4769, 0.2221], ["O", 0.6442, 0.0928, 0.5698], ["O", 0.6907, 0.4077, 0.0558], ["Al", 0.6791, 0.5464, 0.6136], ["O", 0.6196, 0.5102, 0.4718], ["O", 0.6963, 0.8067, 0.0597], ["Si", 0.2043, 0.1402, 0.3113], ["Al", 0.5148, 0.4046, 0.528], ["O", 0.325, 0.9574, 0.0616], ["O", 0.7669, 0.6116, 0.1046], ["O", 0.8757, 0.9331, 0.9309], ["Al", 0.4441, 0.4974, 0.2474], ["Al", 0.3018, 0.6662, 0.8684], ["O", 0.9474, 0.3111, 0.3783], ["Si", 0.9466, 0.5727, 0.5628], ["Si", 0.333, 0.9083, 0.9166], ["O", 0.5342, 0.9279, 0.6819], ["O", 0.3818, 0.5733, 0.3514], ["O", 0.5157, 0.2622, 0.7785], ["O", 0.387, 0.4666, 0.5448], ["O", 0.2814, 0.5565, 0.9644], ["O", 0.5151, 0.4722, 0.8492], ["O", 0.0481, 0.0397, 0.8111], ["O", 0.186, 0.0386, 0.2276], ["Si", 0.101, 0.1284, 0.5525], ["Al", 0.6199, 0.5217, 0.0903], ["O", 0.2734, 0.7922, 0.9297], ["O", 0.9634, 0.6571, 0.4559], ["O", 0.039, 0.6128, 0.652], ["O", 0.1133, 0.9623, 0.0246], ["O", 0.2636, 0.4613, 0.1702], ["Si", 0.9515, 0.7646, 0.3752], ["O", 0.6623, 0.8055, 0.2828], ["Al", 0.8683, 0.6066, 0.2216], ["Al", 0.4206, 0.9072, 0.1626], ["O", 0.2309, 0.1556, 0.0581], ["Si", 0.3048, 0.5257, 0.458], ["O", 0.5734, 0.9649, 0.158], ["Si", 0.8773, 0.3639, 0.2758], ["O", 0.7487, 0.3879, 0.328], ["O", 0.6426, 0.8867, 0.4916], ["O", 0.771, 0.6055, 0.3351], ["O", 0.4468, 0.6786, 0.8433], ["Si", 0.8543, 0.1815, 0.087], ["O", 0.2349, 0.6512, 0.7425], ["O", 0.3371, 0.128, 0.3617], ["Si", 0.2591, 0.3764, 0.2773], ["O", 0.8249, 0.2527, 0.9749], ["O", 0.4594, 0.5031, 0.0953], ["O", 0.1227, 0.1269, 0.418], ["O", 0.8095, 0.284, 0.5582], ["Si", 0.7193, 0.8846, 0.3773], ["O", 0.0185, 0.2295, 0.5717], ["O", 0.7151, 0.0084, 0.3207], ["Al", 0.9543, 0.988, 0.7059], ["O", 0.8765, 0.2657, 0.1872], ["O", 0.6857, 0.8714, 0.8292], ["Si", 0.6107, 0.8299, 0.162], ["O", 0.226, 0.6144, 0.5202], ["O", 0.9747, 0.4439, 0.5406], ["O", 0.0479, 0.9937, 0.5733], ["Si", 0.5821, 0.3786, 0.7802], ["O", 0.3829, 0.9268, 0.2989], ["O", 0.5553, 0.1535, 0.2588], ["Si", 0.649, 0.069, 0.219], ["O", 0.4701, 0.9041, 0.8994]]}, "run_times": ["r²SCAN and HSE06 on the channel's crystal in our DFT code (8 atoms): 46 s on 16 vCPUs (Intel Xeon).", "melt, quench and vibrations of the glass with PET-MAD, 6 runs (114 atoms): 998 to 3,211 s each on 4 vCPUs (AMD EPYC, Intel Xeon).", "r²SCAN relaxation of the glass in our DFT code, 6 runs (114 atoms): 89 to 119 s each on 16 vCPUs (AMD EPYC).", "levels of the glass in our DFT code, once with HSE06 and twice with dielectric-dependent PBE0, 6 runs (114 atoms): 182 to 553 s each on 16 vCPUs (AMD EPYC).", "melt and quench of the insulator on the channel with PET-MAD, 10 runs (251 atoms): 594 to 1,567 s each on 16 vCPUs (AMD EPYC, Intel Xeon).", "r²SCAN relaxation of the stack in our DFT code, 10 runs (251 atoms): 137 to 491 s each on 16 vCPUs (AMD EPYC, Intel Xeon)."]}